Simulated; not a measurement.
{"formula": "Ag", "space_group": "P6_3/mmc", "property": "orbital make-up of the electronic states", "method": {"name": "r²SCAN, with Löwdin's projections of the states", "program": "our DFT code", "known_error": "In our tests on 61 crystals, our DFT code and VASP agreed within 0.05 eV on a centre and 1 point on a share nine times in ten, but another choice of orbitals often changes a share by 10 to 60% of itself, and typically moves a centre by 0.1 eV, or by 0.3 for an early metal's d and 0.7 for a metal's p."}, "notes": ["Our DFT code projects the states on free atoms' orbitals, made orthogonal by Löwdin's method, and our own script averages over energy, so counts and shares are approximate.", "A shell's centre is the mean energy of the middle 80% of its filled states, over all its element's atoms, and its marks are the means around their 10% and 90% points. Its count includes its share of the bonds, so a formally empty shell has one too.", "Energies are from the Fermi level, and states are counted down to −12 eV. A shell may have gaps between its marks, so its centre is a mean and needn't be a level. Weight in a distant band can pull a mark far out, and the centre too.", "Densities of states are of both spins, and are converged to about 5%, except beside narrow peaks and in dips. Those at the Fermi level are averaged over about 0.1 eV, so beside a steep edge they take in its tail."], "caution": "Some of these results are doubtful; see the notes after them.", "structure": {"cell": {"a": 2.9, "c": 9.504}, "sites": [["Ag", "2a", 0, 0, 0], ["Ag", "2c", "1/3", "2/3", 0.25]], "relaxed_in": "r²SCAN", "starting_structure": "a calculated one from the Materials Project"}, "values": {"filled_shells": {"Ag 4d": {"electrons_per_atom": 9.9, "centre_eV": -4.75, "lower_mark_eV": -6.2, "upper_mark_eV": -3.4}}, "states_at_the_fermi_level_per_eV_per_atom": 0.26, "mean_states_per_eV_per_atom_in_ranges_from_the_fermi_level": {"−1.5 to 0 eV": 0.24, "−0.3 to 0 eV": 0.27, "0 to 0.3 eV": 0.27, "0 to 1.5 eV": 0.25}, "shares_at_the_fermi_level_percent": {"Ag 4d": 14, "the rest": 86}, "states_at_the_fermi_level_per_eV_per_atom_of_its_element": {"Ag 4d": 0.037}}, "ground_state": {"method": "r²SCAN", "program": "our DFT code", "energy_above_hull_meV_per_atom": 0, "magnetic_order": "none"}, "notes_on_the_results": {"notes": ["Within 1.5 eV of the Fermi level the density of states, per eV and atom and averaged over about 0.1 eV, is highest (0.27) at −0.10 eV. Within 1.5 eV of the Fermi level it is lowest (0.21) at the lower end of that range.", "The rest of the states lies in shells that aren't named, such as most elements' outer s, or in no orbital, as between the atoms. At the Fermi level it is so large that the named shells are a poor description. Most metals' empty p shells aren't projected on, so their neighbours' counts and shares take in part of that weight."]}, "run_times": {"this_property": ["Our DFT code, r²SCAN single point with density of states (4 atoms, 784 k-points, 4,732-point k-mesh for the density of states): 11 s on 4 vCPUs (AMD EPYC)."]}}